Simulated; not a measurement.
{"formula": "Ni6IrPt", "space_group": "P4/mmm", "property": "Mössbauer parameters", "of": {"nucleus": "193Ir"}, "method": {"name": "r²SCAN", "program": "dft", "known_error": "These runs use the DFT code's usual PAW data, as the ground state did."}, "notes": ["The hyperfine field rests on the calculated magnetic order, leaves out its orbital and dipolar parts, which can be as large, and isn't given as a value. It has hardly been tested at this nucleus, and may be several times off.", "Spin–orbit coupling is left out, which can move the gradients at and beside Ir and Pt. In our tests it moved some heavy elements' by next to nothing, and Bi's in Bi₂Se₃ by over half.", "The gradients are those of the magnetic state, whose order, uneven filling of the orbitals or slight distortion can give a site a gradient or an asymmetry that the structure's symmetry forbids.", "The remaining notes are on the crystal's structure and ground state.", "The magnetic orders were compared without spin–orbit coupling, which is strong on Ir, and can change which is lowest.", "r²SCAN can give a metal moments that are too large, or that the real one lacks, and can choose the wrong order."], "values": {"sites": {"Ir": {"isomer_shift_mm_per_s": 0.69, "quadrupole_splitting_mm_per_s": -0.21, "Vzz_1e21_V_per_m2": -1.36, "asymmetry": 0, "Vzz_axis": "along c", "contact_hyperfine_field_T": null}}}, "structure": {"cell": {"a": 3.611, "c": 7.222}, "sites": [["Ni", "1a", 0, 0, 0], ["Ni", "1b", 0, 0, 0.5], ["Ni", "4i", 0, 0.5, 0.2465], ["Ir", "1c", 0.5, 0.5, 0], ["Pt", "1d", 0.5, 0.5, 0.5]], "relaxed_in": "r²SCAN", "starting_structure": "a calculated one from the Alexandria database"}, "ground_state": {"method": "r²SCAN", "program": "dft", "energy_above_hull_meV_per_atom": 21, "magnetic_order": "ferromagnetic"}, "notes_on_the_results": {"notes": ["The parameters are for atoms at rest. Velocities are for the γ ray of 73 keV. The splitting has the sign of eQVzz, for the ground level's tabulated quadrupole moment Q of +751 mb (Stone, IAEA, INDC(NDS)-0833, 2021).", "At Ir the calculation gives a contact hyperfine field of −61.5 T, counted as positive along the crystal's net spin moment.", "By Löwdin's projections in the DFT code, Ir's d orbitals hold 8.13 electrons, and dxy + dx²−y² − (dxz + dyz)/2 − dz² is −0.01, with z along the axis of Vzz. These counts move charge from anions to cations, so they compare only between sites with like neighbours, and to about 0.03 electron. A positive imbalance makes Vzz more positive, but uneven p orbitals, which aren't counted, often outweigh it.", "The isomer shift is against Ir metal, from the density at the nucleus by a straight line that is fitted to the measured shifts of 7 sites. So few sites make the known error itself unsure, and five of them are complex ions, which we calculated in salts of our own choice."]}, "run_times": {"this_property": ["r²SCAN single point with electric field gradients (8 atoms, 4,096 k-points, spin-polarised): 1.7 min on 16 vCPUs (Intel Xeon).", "r²SCAN single point with electric field gradients on a coarser k-mesh as a check (8 atoms, 1,960 k-points, spin-polarised): 3.8 min on 4 vCPUs (Intel Xeon).", "r²SCAN single point (8 atoms, 968 k-points, spin-polarised): 2.5 min on 4 vCPUs (Intel Xeon).", "Together these used 52 vCPU-minutes."]}}